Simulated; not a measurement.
{"formula": "CuMgMn3O8", "space_group": "C2/m", "property": "orbital make-up of the electronic states", "method": {"name": "r²SCAN+U (U = 3 eV on Cu and 1.7 eV on Mn), with Löwdin's projections of the states", "program": "our DFT code", "known_error": "In our tests on eleven compounds of Cr to Ni, VASP's U, which acts on other orbitals than our DFT code's, gave the d states 1 to 9 points more of the valence edge, in one made the lowest empty state another band's, and moved the d states' centre up by up to 0.4 eV and the anion's p down by up to 0.6 in the five where those were compared, while another choice of orbitals often changes a share by 10 to 60% of itself."}, "notes": ["Our DFT code projects the states on free atoms' orbitals, made orthogonal by Löwdin's method, and our own script averages over energy, so counts and shares are approximate.", "A shell's centre is the mean energy of the middle 80% of its filled states, over all its element's atoms, and its marks are the means around their 10% and 90% points. Its count includes its share of the bonds, so a formally empty shell has one too.", "What a shell has below the lowest energy that is counted, as in the 2s bands of N, O and F, is left out, so its count can be short.", "Energies are from the valence-band top, and states are counted down to −12 eV. A shell may have gaps between its marks, so its centre is a mean and needn't be a level. Weight in a distant band can pull a mark far out, and the centre too.", "The U lowers the filled states of the shell that it acts on and raises the empty ones, so these figures depend on its size.", "The shares of the highest filled and the lowest empty state are means over any states that are degenerate with them. Those within 0.3 eV can differ, since a flatter band nearby can outweigh that state.", "The rest of the states lies in shells that aren't named, such as most elements' outer s, or in no orbital, as between the atoms. Most metals' empty p shells aren't projected on, so their neighbours' counts and shares take in part of that weight.", "The remaining notes are on the crystal's structure and ground state.", "In our tests on ten oxides and oxychlorides of divalent Cu, the gap in r²SCAN with a U missed measured ones by 0.4 eV on average, and was from 1.0 too narrow to 0.4 too wide.", "r²SCAN+U can choose the wrong magnetic order, or give one to a crystal that really has none.", "Where Cu is beyond divalent, the gap and the moments can be false: r²SCAN with a U gave both to LaCuO₃, whose films are paramagnetic metals (Wang et al., arXiv:2504.07369, 2025).", "With a U, an order of the d orbitals can distort a crystal far more than it really does."], "caution": "The crystal's structure or ground state is in some doubt; see the notes after the results.", "structure": {"cell": {"a": 9.867, "b": 5.857, "c": 5.975, "beta": 124.32}, "sites": [["Cu", "2a", 0, 0, 0], ["Mg", "2d", 0, 0.5, 0.5], ["Mn", "2b", 0, 0.5, 0], ["Mn", "4e", 0.25, 0.25, 0], ["O", "4i", 0.2397, 0, 0.1974], ["O", "4i", 0.2649, 0, 0.8032], ["O", "8j", 0.0189, 0.2773, 0.7874]], "relaxed_in": "r²SCAN+U (U = 3 eV on Cu and 1.7 eV on Mn)", "starting_structure": "a calculated one from the Materials Project"}, "values": {"filled_shells": {"Cu 3d": {"electrons_per_atom": 9.2, "centre_eV": -3.89, "lower_mark_eV": -6.2, "upper_mark_eV": -1.6}, "Mn 3d": {"electrons_per_atom": 4.8, "centre_eV": -4.7, "lower_mark_eV": -6.8, "upper_mark_eV": -2.3}, "O 2p": {"electrons_per_atom": 5.0, "centre_eV": -3.67, "lower_mark_eV": -6.1, "upper_mark_eV": -1.5}}, "shares_within_0.3_eV_of_the_valence_band_top_percent": {"O 2p": 59, "Cu 3d": 34, "Mn 3d": 4, "the rest": 3}, "shares_within_0.3_eV_of_the_conduction_band_bottom_percent": {"Mn 3d": 43, "O 2p": 38, "Cu 3d": 13, "the rest": 7}, "shares_of_the_highest_filled_state_percent": {"O 2p": 62, "Cu 3d": 31, "Mn 3d": 5, "the rest": 2}, "shares_of_the_lowest_empty_state_percent": {"Cu 3d": 64, "O 2p": 15, "Mn 3d": 11, "the rest": 10}, "other_spins_edge_below_the_valence_band_top_eV": 0.5, "other_spins_edge_above_the_conduction_band_bottom_eV": 0.47, "top_and_bottom_have_opposite_spins": false}, "ground_state": {"method": "r²SCAN+U", "program": "our DFT code", "energy_above_hull_meV_per_atom": 57, "magnetic_order": "ferrimagnetic", "kind_of_order_is_decided_in_this_method": false}, "notes_on_the_results": {"notes": ["The remaining notes are on the crystal's structure and ground state.", "The crystal's relaxation began in space group R-3m with 13 atoms in the primitive cell, and didn't keep that symmetry.", "The magnetic order is undecided, since the lowest states are too close to rank with confidence.", "The gap depends on the order: in r²SCAN+U and on the same k-points, another state, with opposed spins and no net moment, has a gap that is 0.17 eV wider.", "The electrons with a U may settle in several states, and this is the lowest that a search found in this cell."]}, "run_times": {"this_property": ["Our DFT code, r²SCAN+U single point with density of states (13 atoms, 6×6×6 k-mesh, 13×13×13 k-mesh for the density of states, spin-polarised): 2.4 min on 16 vCPUs (Intel Xeon)."]}}